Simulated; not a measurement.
{"formula": "CrPt6Sb", "space_group": "P4/mmm", "property": "magnetic moments under pressure", "method": {"name": "r²SCAN, from cells of slightly less and more volume with the shape and atoms relaxed, at 0 K", "program": "dft", "known_error": "In our tests of r²SCAN on three strongly magnetic metals, the net moment's fall with pressure was within 12% of the measured one in two of them, but three times too small in YFe₂, and in 29 crystals whose d ln m/d ln V was 1 or more, another meta-GGA found no magnetic order in half, and typically differed by a factor of two in the rest."}, "notes": ["The values leave out spin–orbit coupling.", "The remaining notes are on the crystal's structure and ground state.", "r²SCAN puts the magnetic metals Cr, Fe and Co too low in energy beside many of their compounds, so one that has been made can seem unstable, most of all where that element is among its competing phases.", "r²SCAN can give a metal moments that are too large, or that the real one lacks, and can choose the wrong order."], "values": {"log_moment_slope_with_log_volume": 0.44, "hydrostatic_bulk_modulus_GPa": 219}, "structure": {"cell": {"a": 3.961, "c": 8.025}, "sites": [["Cr", "1a", 0, 0, 0], ["Pt", "1c", 0.5, 0.5, 0], ["Pt", "1d", 0.5, 0.5, 0.5], ["Pt", "4i", 0, 0.5, 0.2409], ["Sb", "1b", 0, 0, 0.5]], "relaxed_in": "r²SCAN", "starting_structure": "a calculated one from the Alexandria database"}, "ground_state": {"method": "r²SCAN", "program": "dft", "energy_above_hull_meV_per_atom": 59, "magnetic_order": "ferromagnetic"}, "notes_on_the_results": {"notes": ["With 2% less and more volume (steps of 0.02 in ln V), and the shape and atoms relaxed, in the same magnetic order, the pressure changes by +4.63 and −4.15 GPa, which is a bulk modulus of 219 GPa. Each 1% of volume changes a by 0.29% and c by 0.42%.", "The integral of the spin density's size, which is 0.54 μB per atom, changes by −0.87% when squeezed and by +0.88% when stretched, so d ln m/d ln V is 0.44. The net moment changes by −0.035 and +0.037 μB per formula unit."]}, "run_times": {"this_property": ["r²SCAN relaxation in a fixed cell, 7 runs (8 atoms, 726 k-points, spin-polarised): from 10 s (1 step) to 24 s (3 steps) on 16 vCPUs, summing to 2.1 min."]}}